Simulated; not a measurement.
{"formula": "Ti3TaN4", "space_group": "Pm-3m", "property": "dilute substitutional solute", "of": {"solute": "Cu"}, "method": {"name": "r²SCAN supercell, relaxed in a fixed cell and corrected for its strain", "program": "dft", "known_error": "In pure non-magnetic metals, plain r²SCAN missed 22 measured heats of solution by 0.13 eV on average and up to 0.5, 32 changes of volume by 0.6 Å³ and up to 3.8, with transition metals' the worst, and 18 bindings with a vacancy by 0.07 eV and up to 0.2, and all three heats at saturation were 0.3 to 0.7 eV too high; no compound was checked."}, "notes": ["One atom of Cu took the place of one of Ta or Ti or N in a supercell of 72 atoms that repeats every 9.6 Å, and the atoms were relaxed in the fixed cell. Each of four unlike sites was calculated.", "No site between the atoms was calculated. Each relaxation kept its starting symmetry, so a lower form with less would have been missed. Zero-point motion and the entropy of vibrations are left out.", "An element's sites are numbered in the order in which the structure lists them.", "The values leave out spin–orbit coupling."], "structure": {"cell": {"a": 4.28}, "sites": [["Ti", "3c", 0, 0.5, 0.5], ["Ta", "1a", 0, 0, 0], ["N", "1b", 0.5, 0.5, 0.5], ["N", "3d", 0.5, 0, 0]], "relaxed_in": "r²SCAN", "starting_structure": "an ordered model of a disordered alloy, made by putting other elements into a structure from the Materials Project or the Crystallography Open Database and relaxing it with the learned potential PET-OMat"}, "values": {"replaces": "Ta", "heat_of_solution_from_its_element_eV": 1.1, "chemical_potential_of_the_replaced_atom_for_that_heat_from_its_element_eV": -1.56, "heat_of_solution_at_saturation_eV": 1.1, "change_of_volume_Å3_per_solute_atom": -1.2}, "ground_state": {"method": "r²SCAN", "program": "dft", "energy_above_hull_meV_per_atom": 64, "magnetic_order": "none"}, "notes_on_the_results": {"notes": ["Its heat of solution on Ta is 1.10 eV, counted from fcc Cu (space group Fm-3m). That is for the growth of the host that favours the solute most, with a chemical potential, counted from the element at 0 K, of −1.56 eV for Ta, in equilibrium with solid TiN from the Materials Project and solid TiTa₉N₁₂ from our own calculations. It would be 1.33 eV on Ti, 3.34 eV on N1 and 3.93 eV on N2, in the growth that favours each. So those differences aren't site preferences. In a growth in which the host is poorest in Ta, the Cu prefers the site of Ta to that of Ti by 0.23 eV. In a growth in which the host is poorest in Ti, the Cu prefers the site of Ta to that of Ti by 0.23 eV. In a growth in which the host is poorest in N, the Cu prefers the site of Ta to that of Ti by 0.23 eV. None of the compounds of Cu that were calculated would form first in that growth, so the heat at saturation is the same. The higher that is, the less dissolves. The host lies 64 meV per atom above its competing phases, which set the chemical potentials. Its own atoms' are on average that much higher, and one element's may be several times that, which would shift the heats.", "Relaxing moves the nearest atoms: 6 N by 0.05 Å outwards on average. By the cell's stress and the host's bulk modulus, each atom of Cu would shrink the crystal by 1.2 Å³, or 12% of a mean atom's volume. The Cu has next to no moment."]}, "run_times": {"this_property": ["Choice of a supercell: 3 s on 16 vCPUs (AMD EPYC).", "r²SCAN single point, 11 runs: from 21 s (8 atoms, 1,944 k-points) to 3.2 min (72 atoms, 6×6×6 k-mesh) on 16 vCPUs (AMD EPYC), summing to 13 min.", "r²SCAN relaxation in a fixed cell, 8 runs (72 atoms, 3×3×3 k-mesh): from 24 s to 46 s (both of those: 6 steps) on 16 vCPUs (AMD EPYC), summing to 4.5 min.", "Together these used 4.8 vCPU-hours.", "Its runs, timed or not, include those on the perfect crystal, but not any shared ones behind its elements' energies and its competing phases."]}}